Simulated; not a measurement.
{"material": "amorphous Sc₀.₇Sr₀.₃O₁.₃₅ on GaN", "family": "amorphous insulators on GaN and silicon carbide", "design": {"channel": "GaN", "host": "Sc", "guest": "Sr", "share": 0.3, "nitrogen": 0}, "what": "one periodic stack of amorphous Sc₀.₇Sr₀.₃O₁.₃₅ and GaN(0001), with two interfaces", "formula": "Ga120Sc32Sr14H18N120O71", "method": "Quenched from the melt with the learned potential PET-MAD, and partly relaxed in r²SCAN with the channel's inner planes held. The barriers use this stack's line-up, HSE06 edges for the channel, and dielectric-dependent PBE0 edges for the vibrating glass. The channel is two mirrored halves, whose backs are capped with hydrogen and face each other across a gap.", "check_against_measurements": {"summary": "Barriers for holes were compared with 18 photoemission values from three groups, mostly of simple oxides on GaN. A change of insulator within one group's values was 0.63 eV off, against 1.03 eV for predicting no change, but among the metal oxides alone it was hardly better than predicting no change. Barriers for electrons failed the same check (1.6 eV off, no better than no change), and oxynitrides, the interface's own dipole and the other properties are unchecked.", "properties": {"barrier for holes": {"bar": "missed, with an error in a change of 0.63 eV, where 0.5 was allowed and predicting no change gives 1.03", "least_change_taken_as_resolved": "0.65 eV"}}, "failed": {"barrier for electrons": "an error in a change of 1.63 eV, against a bar of 0.50 and 1.60 for predicting no change"}}, "known_limit": "Against 12 measured cases on GaN and SiC, ten of this method's conduction edges were within about 0.8 eV, as often high as low. MgO's was about 3 eV too low, and that of an oxide of Al and Ti 1.5 eV too high. So a change in the barrier for electrons between insulators was no better than predicting none.", "caveats": ["By our own rule, a cell is partly crystallised if its cations' strongest Bragg peak is over half a perfect crystal's. Glassy ones have 0.15 to 0.4 of it, and some lie between.", "The hybrid's gaps of these glasses can miss those of real films by about 2 eV either way. Silica's is 9.9 eV against a measured 8.9 (Afanas'ev and Stesmans, 2000), and MgO's barriers on GaN are 2.3 eV for holes and 0.1 for electrons, against a measured 1.2 and 2.8 (Supardan and colleagues, 2019)."], "quench_ps": 13.8, "partly_crystallised": false, "strongest_bragg_peak_of_the_cations": 0.322, "barriers_ev": {"electrons": 1.128, "holes": 1.242}, "r2scan_gap_at_one_k_point_ev": 2.39, "largest_force_left_ev_angstrom": 0.327, "structure_from_learned_potential": {"lattice_angstrom": [[9.567, 5.524, 0.0], [-9.567, 5.524, 0.0], [0.0, 0.0, 47.493]], "sites_fractional": [["Ga", 0.9968, 0.4976, 0.5907], ["Ga", 0.1624, 0.8307, 0.5912], ["Ga", 0.9966, 0.9979, 0.5935], ["Ga", 0.1621, 0.3303, 0.5928], ["Ga", 0.3292, 0.6611, 0.5908], ["Ga", 0.327, 0.162, 0.5914], ["Ga", 0.4935, 0.4935, 0.5935], ["Ga", 0.6605, 0.8315, 0.5792], ["Ga", 0.4911, 0.9982, 0.5895], ["Ga", 0.6618, 0.3316, 0.5919], ["Ga", 0.8316, 0.6663, 0.5934], ["Ga", 0.8309, 0.1678, 0.5904], ["N", 0.1639, 0.6645, 0.5772], ["N", 0.3255, 0.9971, 0.5764], ["N", 0.1611, 0.1642, 0.5781], ["N", 0.3296, 0.495, 0.578], ["N", 0.4924, 0.8309, 0.5763], ["N", 0.4951, 0.3297, 0.5778], ["N", 0.6609, 0.6623, 0.5777], ["N", 0.8306, 0.9996, 0.5771], ["N", 0.6624, 0.1648, 0.5771], ["N", 0.8294, 0.499, 0.5782], ["N", 0.9962, 0.8324, 0.5782], ["N", 0.9984, 0.3322, 0.5771], ["Ga", 0.1659, 0.6665, 0.5363], ["Ga", 0.3314, 0.9999, 0.5359], ["Ga", 0.1663, 0.1667, 0.5369], ["Ga", 0.3329, 0.4985, 0.5369], ["Ga", 0.4956, 0.8329, 0.5346], ["Ga", 0.4991, 0.3323, 0.5368], ["Ga", 0.6661, 0.662, 0.5356], ["Ga", 0.8371, 0.0035, 0.5352], ["Ga", 0.6664, 0.1672, 0.5363], ["Ga", 0.8329, 0.4996, 0.5368], ["Ga", 0.9997, 0.8334, 0.537], ["Ga", 0.001, 0.3341, 0.5363], ["N", 0.0, 0.5, 0.5226], ["N", 0.1667, 0.8333, 0.5226], ["N", 0.0, 0.0, 0.5226], ["N", 0.1667, 0.3333, 0.5226], ["N", 0.3333, 0.6667, 0.5226], ["N", 0.3333, 0.1667, 0.5226], ["N", 0.5, 0.5, 0.5226], ["N", 0.6667, 0.8333, 0.5226], ["N", 0.5, 0.0, 0.5226], ["N", 0.6667, 0.3333, 0.5226], ["N", 0.8333, 0.6667, 0.5226], ["N", 0.8333, 0.1667, 0.5226], ["Ga", 0.0, 0.5, 0.4814], ["Ga", 0.1667, 0.8333, 0.4814], ["Ga", 0.0, 0.0, 0.4814], ["Ga", 0.1667, 0.3333, 0.4814], ["Ga", 0.3333, 0.6667, 0.4814], ["Ga", 0.3333, 0.1667, 0.4814], ["Ga", 0.5, 0.5, 0.4814], ["Ga", 0.6667, 0.8333, 0.4814], ["Ga", 0.5, 0.0, 0.4814], ["Ga", 0.6667, 0.3333, 0.4814], ["Ga", 0.8333, 0.6667, 0.4814], ["Ga", 0.8333, 0.1667, 0.4814], ["N", 0.1667, 0.6667, 0.4679], ["N", 0.3333, 1.0, 0.4679], ["N", 0.1667, 0.1667, 0.4679], ["N", 0.3333, 0.5, 0.4679], ["N", 0.5, 0.8333, 0.4679], ["N", 0.5, 0.3333, 0.4679], ["N", 0.6667, 0.6667, 0.4679], ["N", 0.8333, 1.0, 0.4679], ["N", 0.6667, 0.1667, 0.4679], ["N", 0.8333, 0.5, 0.4679], ["N", 0.0, 0.8333, 0.4679], ["N", 1.0, 0.3333, 0.4679], ["Ga", 0.1667, 0.6667, 0.4267], ["Ga", 0.3333, 1.0, 0.4267], ["Ga", 0.1667, 0.1667, 0.4267], ["Ga", 0.3333, 0.5, 0.4267], ["Ga", 0.5, 0.8333, 0.4267], ["Ga", 0.5, 0.3333, 0.4267], ["Ga", 0.6667, 0.6667, 0.4267], ["Ga", 0.8333, 1.0, 0.4267], ["Ga", 0.6667, 0.1667, 0.4267], ["Ga", 0.8333, 0.5, 0.4267], ["Ga", 0.0, 0.8333, 0.4267], ["Ga", 1.0, 0.3333, 0.4267], ["N", 0.0, 0.5, 0.4132], ["N", 0.1667, 0.8333, 0.4132], ["N", 0.0, 0.0, 0.4132], ["N", 0.1667, 0.3333, 0.4132], ["N", 0.3333, 0.6667, 0.4132], ["N", 0.3333, 0.1667, 0.4132], ["N", 0.5, 0.5, 0.4132], ["N", 0.6667, 0.8333, 0.4132], ["N", 0.5, 0.0, 0.4132], ["N", 0.6667, 0.3333, 0.4132], ["N", 0.8333, 0.6667, 0.4132], ["N", 0.8333, 0.1667, 0.4132], ["Ga", 0.0, 0.5, 0.372], ["Ga", 0.1667, 0.8333, 0.372], ["Ga", 0.0, 0.0, 0.372], ["Ga", 0.1667, 0.3333, 0.372], ["Ga", 0.3333, 0.6667, 0.372], ["Ga", 0.3333, 0.1667, 0.372], ["Ga", 0.5, 0.5, 0.372], ["Ga", 0.6667, 0.8333, 0.372], ["Ga", 0.5, 0.0, 0.372], ["Ga", 0.6667, 0.3333, 0.372], ["Ga", 0.8333, 0.6667, 0.372], ["Ga", 0.8333, 0.1667, 0.372], ["N", 0.1667, 0.6667, 0.3586], ["N", 0.3333, 1.0, 0.3586], ["N", 0.1667, 0.1667, 0.3586], ["N", 0.3333, 0.5, 0.3586], ["N", 0.5, 0.8333, 0.3586], ["N", 0.5, 0.3333, 0.3586], ["N", 0.6667, 0.6667, 0.3586], ["N", 0.8333, 1.0, 0.3586], ["N", 0.6667, 0.1667, 0.3586], ["N", 0.8333, 0.5, 0.3586], ["N", 0.0, 0.8333, 0.3586], ["N", 1.0, 0.3333, 0.3586], ["H", 0.3333, 1.0, 0.3371], ["H", 0.1667, 0.1667, 0.3371], ["H", 0.3333, 0.5, 0.3371], ["H", 0.5, 0.8333, 0.3371], ["H", 0.6667, 0.6667, 0.3371], ["H", 0.6667, 0.1667, 0.3371], ["H", 0.8333, 0.5, 0.3371], ["H", 0.0, 0.8333, 0.3371], ["H", 1.0, 0.3333, 0.3371], ["Ga", 0.002, 0.4991, 0.9981], ["Ga", 0.1724, 0.835, 0.9992], ["Ga", 0.0005, 0.0026, 0.9964], ["Ga", 0.1673, 0.3314, 0.9986], ["Ga", 0.33, 0.6651, 0.9971], ["Ga", 0.3346, 0.1676, 0.0013], ["Ga", 0.4964, 0.5, 0.0006], ["Ga", 0.6702, 0.836, 0.9987], ["Ga", 0.5054, 0.0008, 0.9989], ["Ga", 0.6667, 0.3328, 0.0021], ["Ga", 0.8347, 0.6674, 0.0073], ["Ga", 0.8355, 0.166, 0.0007], ["N", 0.1653, 0.6657, 0.0128], ["N", 0.3383, 0.0019, 0.0134], ["N", 0.1661, 0.1651, 0.013], ["N", 0.3307, 0.4996, 0.0131], ["N", 0.4998, 0.8307, 0.0118], ["N", 0.5003, 0.336, 0.0142], ["N", 0.6661, 0.666, 0.0136], ["N", 0.8361, 0.9994, 0.0133], ["N", 0.6688, 0.1665, 0.0142], ["N", 0.8364, 0.5006, 0.0136], ["N", 0.0028, 0.8365, 0.012], ["N", 0.0028, 0.3344, 0.0131], ["Ga", 0.167, 0.6663, 0.0539], ["Ga", 0.3347, 0.0003, 0.0545], ["Ga", 0.1661, 0.1667, 0.0542], ["Ga", 0.332, 0.5, 0.0542], ["Ga", 0.4993, 0.8326, 0.0536], ["Ga", 0.4996, 0.3336, 0.0551], ["Ga", 0.6648, 0.6667, 0.0554], ["Ga", 0.8341, 0.9999, 0.0542], ["Ga", 0.6667, 0.1655, 0.0549], ["Ga", 0.8345, 0.4985, 0.0555], ["Ga", 0.003, 0.8367, 0.0547], ["Ga", 0.0009, 0.3336, 0.0542], ["N", 0.0, 0.5, 0.0682], ["N", 0.1667, 0.8333, 0.0682], ["N", 0.0, 0.0, 0.0682], ["N", 0.1667, 0.3333, 0.0682], ["N", 0.3333, 0.6667, 0.0682], ["N", 0.3333, 0.1667, 0.0682], ["N", 0.5, 0.5, 0.0682], ["N", 0.6667, 0.8333, 0.0682], ["N", 0.5, 0.0, 0.0682], ["N", 0.6667, 0.3333, 0.0682], ["N", 0.8333, 0.6667, 0.0682], ["N", 0.8333, 0.1667, 0.0682], ["Ga", 0.0, 0.5, 0.1094], ["Ga", 0.1667, 0.8333, 0.1094], ["Ga", 0.0, 0.0, 0.1094], ["Ga", 0.1667, 0.3333, 0.1094], ["Ga", 0.3333, 0.6667, 0.1094], ["Ga", 0.3333, 0.1667, 0.1094], ["Ga", 0.5, 0.5, 0.1094], ["Ga", 0.6667, 0.8333, 0.1094], ["Ga", 0.5, 0.0, 0.1094], ["Ga", 0.6667, 0.3333, 0.1094], ["Ga", 0.8333, 0.6667, 0.1094], ["Ga", 0.8333, 0.1667, 0.1094], ["N", 0.1667, 0.6667, 0.1228], ["N", 0.3333, 1.0, 0.1228], ["N", 0.1667, 0.1667, 0.1228], ["N", 0.3333, 0.5, 0.1228], ["N", 0.5, 0.8333, 0.1228], ["N", 0.5, 0.3333, 0.1228], ["N", 0.6667, 0.6667, 0.1228], ["N", 0.8333, 1.0, 0.1228], ["N", 0.6667, 0.1667, 0.1228], ["N", 0.8333, 0.5, 0.1228], ["N", 0.0, 0.8333, 0.1228], ["N", 1.0, 0.3333, 0.1228], ["Ga", 0.1667, 0.6667, 0.1641], ["Ga", 0.3333, 1.0, 0.1641], ["Ga", 0.1667, 0.1667, 0.1641], ["Ga", 0.3333, 0.5, 0.1641], ["Ga", 0.5, 0.8333, 0.1641], ["Ga", 0.5, 0.3333, 0.1641], ["Ga", 0.6667, 0.6667, 0.1641], ["Ga", 0.8333, 1.0, 0.1641], ["Ga", 0.6667, 0.1667, 0.1641], ["Ga", 0.8333, 0.5, 0.1641], ["Ga", 0.0, 0.8333, 0.1641], ["Ga", 1.0, 0.3333, 0.1641], ["N", 0.0, 0.5, 0.1775], ["N", 0.1667, 0.8333, 0.1775], ["N", 0.0, 0.0, 0.1775], ["N", 0.1667, 0.3333, 0.1775], ["N", 0.3333, 0.6667, 0.1775], ["N", 0.3333, 0.1667, 0.1775], ["N", 0.5, 0.5, 0.1775], ["N", 0.6667, 0.8333, 0.1775], ["N", 0.5, 0.0, 0.1775], ["N", 0.6667, 0.3333, 0.1775], ["N", 0.8333, 0.6667, 0.1775], ["N", 0.8333, 0.1667, 0.1775], ["Ga", 0.0, 0.5, 0.2187], ["Ga", 0.1667, 0.8333, 0.2187], ["Ga", 0.0, 0.0, 0.2187], ["Ga", 0.1667, 0.3333, 0.2187], ["Ga", 0.3333, 0.6667, 0.2187], ["Ga", 0.3333, 0.1667, 0.2187], ["Ga", 0.5, 0.5, 0.2187], ["Ga", 0.6667, 0.8333, 0.2187], ["Ga", 0.5, 0.0, 0.2187], ["Ga", 0.6667, 0.3333, 0.2187], ["Ga", 0.8333, 0.6667, 0.2187], ["Ga", 0.8333, 0.1667, 0.2187], ["N", 0.1667, 0.6667, 0.2322], ["N", 0.3333, 1.0, 0.2322], ["N", 0.1667, 0.1667, 0.2322], ["N", 0.3333, 0.5, 0.2322], ["N", 0.5, 0.8333, 0.2322], ["N", 0.5, 0.3333, 0.2322], ["N", 0.6667, 0.6667, 0.2322], ["N", 0.8333, 1.0, 0.2322], ["N", 0.6667, 0.1667, 0.2322], ["N", 0.8333, 0.5, 0.2322], ["N", 0.0, 0.8333, 0.2322], ["N", 1.0, 0.3333, 0.2322], ["H", 0.3333, 1.0, 0.2537], ["H", 0.1667, 0.1667, 0.2537], ["H", 0.3333, 0.5, 0.2537], ["H", 0.5, 0.8333, 0.2537], ["H", 0.6667, 0.6667, 0.2537], ["H", 0.6667, 0.1667, 0.2537], ["H", 0.8333, 0.5, 0.2537], ["H", 0.0, 0.8333, 0.2537], ["H", 1.0, 0.3333, 0.2537], ["Sc", 0.3189, 0.5023, 0.9352], ["Sc", 0.8862, 0.6077, 0.7446], ["O", 0.8325, 0.2428, 0.911], ["Sc", 0.1882, 0.6675, 0.6489], ["O", 0.4874, 0.1383, 0.6737], ["O", 0.5031, 0.1003, 0.853], ["O", 0.1545, 0.9892, 0.6778], ["O", 0.972, 0.6367, 0.8867], ["Sr", 0.9892, 0.3467, 0.7249], ["Sr", 0.0546, 0.5124, 0.7922], ["O", 0.0246, 0.9599, 0.7392], ["O", 0.0187, 0.1974, 0.6846], ["O", 0.3102, 0.8017, 0.6832], ["O", 0.1445, 0.3176, 0.632], ["O", 0.1221, 0.3481, 0.8293], ["O", 0.5275, 0.6969, 0.6904], ["Sc", 0.5595, 0.674, 0.8725], ["O", 0.8166, 0.6746, 0.6309], ["O", 0.4036, 0.4544, 0.7837], ["O", 0.4421, 0.2422, 0.75], ["Sc", 0.6819, 0.1953, 0.9408], ["O", 0.9347, 0.9481, 0.8133], ["O", 0.8804, 0.7189, 0.7755], ["Sr", 0.1284, 0.6714, 0.9277], ["Sc", 0.5195, 0.3558, 0.9398], ["O", 0.1489, 0.1358, 0.7855], ["O", 0.6602, 0.4092, 0.8685], ["O", 0.067, 0.1462, 0.8985], ["O", 0.6061, 0.7745, 0.7867], ["O", 0.2074, 0.8814, 0.7881], ["Sc", 0.7843, 0.604, 0.8885], ["O", 0.8738, 0.6707, 0.7053], ["Sc", 0.4311, 0.616, 0.7596], ["O", 0.309, 0.1463, 0.6307], ["Sr", 0.2316, 0.2212, 0.733], ["Sc", 0.5101, 0.8625, 0.6984], ["O", 0.2921, 0.194, 0.8576], ["O", 0.2248, 0.0104, 0.9119], ["O", 0.3907, 0.5033, 0.8564], ["O", 0.4878, 0.4767, 0.6316], ["O", 0.6416, 0.969, 0.6666], ["Sc", 0.991, 0.8812, 0.7012], ["O", 0.9583, 0.2668, 0.7739], ["O", 0.6984, 0.8306, 0.9612], ["O", 0.1644, 0.3219, 0.9587], ["O", 0.0599, 0.5924, 0.7423], ["Sr", 0.7281, 0.235, 0.7887], ["O", 0.8359, 0.171, 0.962], ["Sc", 0.7196, 0.4881, 0.8298], ["O", 0.6831, 0.0251, 0.7231], ["Sr", 0.3604, 0.1401, 0.8069], ["O", 0.3437, 0.1766, 0.9616], ["O", 0.8286, 0.1824, 0.6288], ["O", 0.1723, 0.8199, 0.6301], ["Sr", 0.7664, 0.8847, 0.7502], ["Sc", 0.0479, 0.9169, 0.7811], ["O", 0.1492, 0.4495, 0.9078], ["O", 0.4789, 0.6473, 0.9111], ["Sc", 0.5864, 0.0006, 0.8346], ["Sc", 0.3524, 0.0179, 0.9419], ["Sc", 0.3192, 0.4877, 0.8179], ["O", 0.9895, 0.4827, 0.9594], ["O", 0.4886, 0.5046, 0.9612], ["Sr", 0.934, 0.3967, 0.8703], ["Sr", 0.6031, 0.2349, 0.7159], ["O", 0.2004, 0.8525, 0.9614], ["O", 0.334, 0.6566, 0.6292], ["O", 0.6139, 0.4474, 0.6862], ["O", 0.1125, 0.5157, 0.6816], ["O", 0.2602, 0.4962, 0.7316], ["O", 0.6509, 0.3211, 0.6309], ["O", 0.3509, 0.3357, 0.9127], ["O", 0.6011, 0.6012, 0.7416], ["Sc", 0.1419, 0.1472, 0.6557], ["O", 0.009, 0.4991, 0.63], ["Sc", 0.6367, 0.6741, 0.9354], ["Sr", 0.8332, 0.5171, 0.6605], ["O", 0.3984, 0.7843, 0.7403], ["Sc", 0.6421, 0.1429, 0.6481], ["Sc", 0.1759, 0.1489, 0.9341], ["O", 0.757, 0.7727, 0.8992], ["Sc", 0.2214, 0.645, 0.7168], ["O", 0.6589, 0.3311, 0.9638], ["Sc", 0.3129, 0.9851, 0.655], ["Sc", 0.9867, 0.3265, 0.6533], ["Sc", 0.5616, 0.4212, 0.7664], ["Sc", 0.2364, 0.3206, 0.8782], ["O", 0.5046, 0.0082, 0.7971], ["O", 0.7469, 0.4108, 0.7515], ["O", 0.715, 0.665, 0.845], ["Sc", 0.9989, 0.3332, 0.9388], ["O", 0.7808, 0.0796, 0.8205], ["Sr", 0.834, 0.0028, 0.9251], ["O", 0.5207, 0.1919, 0.9169], ["O", 0.8658, 0.4404, 0.8235], ["Sr", 0.0812, 0.9621, 0.8725], ["Sr", 0.337, 0.4999, 0.6662], ["Sc", 0.6596, 0.6289, 0.7022], ["Sc", 0.4781, 0.3165, 0.6555], ["O", 0.6859, 0.5269, 0.9243], ["O", 0.5854, 0.3538, 0.8037], ["Sc", 0.0033, 0.1689, 0.8049], ["O", 0.811, 0.876, 0.6939], ["O", 0.5239, 0.0195, 0.9597], ["Sc", 0.7279, 0.8311, 0.82], ["O", 0.0145, 0.0206, 0.958], ["O", 0.4735, 0.9998, 0.6274], ["O", 0.3053, 0.6398, 0.9591], ["O", 0.3126, 0.2835, 0.6795], ["O", 0.3072, 0.6421, 0.795], ["Sc", 0.3576, 0.8387, 0.7799], ["Sr", 0.7297, 0.8226, 0.6437], ["Sc", 0.4759, 0.2245, 0.8769], ["O", 0.9736, 0.0038, 0.6313], ["O", 0.8095, 0.2647, 0.6818], ["O", 0.5821, 0.8291, 0.8492], ["Sc", 0.8081, 0.0684, 0.6902]]}, "structure_after_r2scan": {"lattice_angstrom": [[9.567, 5.524, 0.0], [-9.567, 5.524, 0.0], [0.0, 0.0, 47.493]], "sites_fractional": [["Ga", 0.9993, 0.4974, 0.5912], ["Ga", 0.1649, 0.8295, 0.5917], ["Ga", 0.0033, 1.0, 0.5924], ["Ga", 0.1652, 0.3308, 0.5934], ["Ga", 0.3316, 0.6603, 0.5915], ["Ga", 0.33, 0.1623, 0.5918], ["Ga", 0.4952, 0.4932, 0.5938], ["Ga", 0.6618, 0.8301, 0.5799], ["Ga", 0.4933, 0.9979, 0.5898], ["Ga", 0.6643, 0.3312, 0.5922], ["Ga", 0.8338, 0.6659, 0.5932], ["Ga", 0.8327, 0.1666, 0.5908], ["N", 0.1663, 0.6637, 0.5775], ["N", 0.3274, 0.9968, 0.5767], ["N", 0.166, 0.1667, 0.5779], ["N", 0.3317, 0.495, 0.5781], ["N", 0.4941, 0.8303, 0.5766], ["N", 0.4978, 0.3296, 0.5781], ["N", 0.6627, 0.6615, 0.5778], ["N", 0.8327, 0.9985, 0.5773], ["N", 0.6648, 0.1645, 0.5774], ["N", 0.832, 0.4985, 0.5784], ["N", 0.9993, 0.8319, 0.5781], ["N", 0.0003, 0.3313, 0.5776], ["Ga", 0.1663, 0.6664, 0.5366], ["Ga", 0.3315, 0.9999, 0.5362], ["Ga", 0.1673, 0.1676, 0.5369], ["Ga", 0.3328, 0.4984, 0.5371], ["Ga", 0.4957, 0.8329, 0.5349], ["Ga", 0.4995, 0.3323, 0.537], ["Ga", 0.6661, 0.6618, 0.5357], ["Ga", 0.8369, 0.0033, 0.5354], ["Ga", 0.6666, 0.1673, 0.5365], ["Ga", 0.8333, 0.4995, 0.537], ["Ga", 0.0003, 0.8332, 0.537], ["Ga", 0.0014, 0.334, 0.5366], ["N", 0.0, 0.5, 0.5226], ["N", 0.1667, 0.8333, 0.5226], ["N", 0.0, 0.0, 0.5226], ["N", 0.1667, 0.3333, 0.5226], ["N", 0.3333, 0.6667, 0.5226], ["N", 0.3333, 0.1667, 0.5226], ["N", 0.5, 0.5, 0.5226], ["N", 0.6667, 0.8333, 0.5226], ["N", 0.5, 0.0, 0.5226], ["N", 0.6667, 0.3333, 0.5226], ["N", 0.8333, 0.6667, 0.5226], ["N", 0.8333, 0.1667, 0.5226], ["Ga", 0.0, 0.5, 0.4814], ["Ga", 0.1667, 0.8333, 0.4814], ["Ga", 0.0, 0.0, 0.4814], ["Ga", 0.1667, 0.3333, 0.4814], ["Ga", 0.3333, 0.6667, 0.4814], ["Ga", 0.3333, 0.1667, 0.4814], ["Ga", 0.5, 0.5, 0.4814], ["Ga", 0.6667, 0.8333, 0.4814], ["Ga", 0.5, 0.0, 0.4814], ["Ga", 0.6667, 0.3333, 0.4814], ["Ga", 0.8333, 0.6667, 0.4814], ["Ga", 0.8333, 0.1667, 0.4814], ["N", 0.1667, 0.6667, 0.4679], ["N", 0.3333, 1.0, 0.4679], ["N", 0.1667, 0.1667, 0.4679], ["N", 0.3333, 0.5, 0.4679], ["N", 0.5, 0.8333, 0.4679], ["N", 0.5, 0.3333, 0.4679], ["N", 0.6667, 0.6667, 0.4679], ["N", 0.8333, 1.0, 0.4679], ["N", 0.6667, 0.1667, 0.4679], ["N", 0.8333, 0.5, 0.4679], ["N", 0.0, 0.8333, 0.4679], ["N", 1.0, 0.3333, 0.4679], ["Ga", 0.1667, 0.6667, 0.4267], ["Ga", 0.3333, 1.0, 0.4267], ["Ga", 0.1667, 0.1667, 0.4267], ["Ga", 0.3333, 0.5, 0.4267], ["Ga", 0.5, 0.8333, 0.4267], ["Ga", 0.5, 0.3333, 0.4267], ["Ga", 0.6667, 0.6667, 0.4267], ["Ga", 0.8333, 1.0, 0.4267], ["Ga", 0.6667, 0.1667, 0.4267], ["Ga", 0.8333, 0.5, 0.4267], ["Ga", 0.0, 0.8333, 0.4267], ["Ga", 1.0, 0.3333, 0.4267], ["N", 0.0, 0.5, 0.4132], ["N", 0.1667, 0.8333, 0.4132], ["N", 0.0, 0.0, 0.4132], ["N", 0.1667, 0.3333, 0.4132], ["N", 0.3333, 0.6667, 0.4132], ["N", 0.3333, 0.1667, 0.4132], ["N", 0.5, 0.5, 0.4132], ["N", 0.6667, 0.8333, 0.4132], ["N", 0.5, 0.0, 0.4132], ["N", 0.6667, 0.3333, 0.4132], ["N", 0.8333, 0.6667, 0.4132], ["N", 0.8333, 0.1667, 0.4132], ["Ga", 0.0, 0.5, 0.372], ["Ga", 0.1667, 0.8333, 0.372], ["Ga", 0.0, 0.0, 0.372], ["Ga", 0.1667, 0.3333, 0.372], ["Ga", 0.3333, 0.6667, 0.372], ["Ga", 0.3333, 0.1667, 0.372], ["Ga", 0.5, 0.5, 0.372], ["Ga", 0.6667, 0.8333, 0.372], ["Ga", 0.5, 0.0, 0.372], ["Ga", 0.6667, 0.3333, 0.372], ["Ga", 0.8333, 0.6667, 0.372], ["Ga", 0.8333, 0.1667, 0.372], ["N", 0.1667, 0.6667, 0.3586], ["N", 0.3333, 1.0, 0.3586], ["N", 0.1667, 0.1667, 0.3586], ["N", 0.3333, 0.5, 0.3586], ["N", 0.5, 0.8333, 0.3586], ["N", 0.5, 0.3333, 0.3586], ["N", 0.6667, 0.6667, 0.3586], ["N", 0.8333, 1.0, 0.3586], ["N", 0.6667, 0.1667, 0.3586], ["N", 0.8333, 0.5, 0.3586], ["N", 0.0, 0.8333, 0.3586], ["N", 1.0, 0.3333, 0.3586], ["H", 0.3333, 1.0, 0.3371], ["H", 0.1667, 0.1667, 0.3371], ["H", 0.3333, 0.5, 0.3371], ["H", 0.5, 0.8333, 0.3371], ["H", 0.6667, 0.6667, 0.3371], ["H", 0.6667, 0.1667, 0.3371], ["H", 0.8333, 0.5, 0.3371], ["H", 0.0, 0.8333, 0.3371], ["H", 1.0, 0.3333, 0.3371], ["Ga", 0.0021, 0.5011, 0.9984], ["Ga", 0.1735, 0.8356, 0.9996], ["Ga", 0.0024, 0.005, 0.9961], ["Ga", 0.1679, 0.3333, 0.998], ["Ga", 0.331, 0.6658, 0.9966], ["Ga", 0.3355, 0.1701, 0.0011], ["Ga", 0.4976, 0.5021, 0.9998], ["Ga", 0.6718, 0.8366, 0.9979], ["Ga", 0.5066, 0.0017, 0.9992], ["Ga", 0.6671, 0.3343, 0.0015], ["Ga", 0.8355, 0.6688, 0.0069], ["Ga", 0.8361, 0.1674, 0.0008], ["N", 0.1669, 0.6666, 0.0131], ["N", 0.3397, 0.0043, 0.0135], ["N", 0.1671, 0.1676, 0.0129], ["N", 0.3318, 0.5005, 0.0128], ["N", 0.5016, 0.8315, 0.0117], ["N", 0.5014, 0.338, 0.0139], ["N", 0.6667, 0.6674, 0.0134], ["N", 0.8368, 0.0002, 0.013], ["N", 0.6697, 0.1685, 0.0142], ["N", 0.8363, 0.5016, 0.0138], ["N", 0.0039, 0.8381, 0.0121], ["N", 0.0038, 0.3359, 0.013], ["Ga", 0.1672, 0.6662, 0.0539], ["Ga", 0.335, 0.0009, 0.0544], ["Ga", 0.1662, 0.1672, 0.0539], ["Ga", 0.332, 0.5, 0.0538], ["Ga", 0.4996, 0.8325, 0.0534], ["Ga", 0.4998, 0.3341, 0.0547], ["Ga", 0.6646, 0.6668, 0.0551], ["Ga", 0.8341, 0.9998, 0.0539], ["Ga", 0.6668, 0.166, 0.0548], ["Ga", 0.8344, 0.4987, 0.0553], ["Ga", 0.003, 0.8369, 0.0545], ["Ga", 0.0012, 0.3339, 0.054], ["N", 0.0, 0.5, 0.0682], ["N", 0.1667, 0.8333, 0.0682], ["N", 0.0, 0.0, 0.0682], ["N", 0.1667, 0.3333, 0.0682], ["N", 0.3333, 0.6667, 0.0682], ["N", 0.3333, 0.1667, 0.0682], ["N", 0.5, 0.5, 0.0682], ["N", 0.6667, 0.8333, 0.0682], ["N", 0.5, 0.0, 0.0682], ["N", 0.6667, 0.3333, 0.0682], ["N", 0.8333, 0.6667, 0.0682], ["N", 0.8333, 0.1667, 0.0682], ["Ga", 0.0, 0.5, 0.1094], ["Ga", 0.1667, 0.8333, 0.1094], ["Ga", 0.0, 0.0, 0.1094], ["Ga", 0.1667, 0.3333, 0.1094], ["Ga", 0.3333, 0.6667, 0.1094], ["Ga", 0.3333, 0.1667, 0.1094], ["Ga", 0.5, 0.5, 0.1094], ["Ga", 0.6667, 0.8333, 0.1094], ["Ga", 0.5, 0.0, 0.1094], ["Ga", 0.6667, 0.3333, 0.1094], ["Ga", 0.8333, 0.6667, 0.1094], ["Ga", 0.8333, 0.1667, 0.1094], ["N", 0.1667, 0.6667, 0.1228], ["N", 0.3333, 1.0, 0.1228], ["N", 0.1667, 0.1667, 0.1228], ["N", 0.3333, 0.5, 0.1228], ["N", 0.5, 0.8333, 0.1228], ["N", 0.5, 0.3333, 0.1228], ["N", 0.6667, 0.6667, 0.1228], ["N", 0.8333, 1.0, 0.1228], ["N", 0.6667, 0.1667, 0.1228], ["N", 0.8333, 0.5, 0.1228], ["N", 0.0, 0.8333, 0.1228], ["N", 1.0, 0.3333, 0.1228], ["Ga", 0.1667, 0.6667, 0.1641], ["Ga", 0.3333, 1.0, 0.1641], ["Ga", 0.1667, 0.1667, 0.1641], ["Ga", 0.3333, 0.5, 0.1641], ["Ga", 0.5, 0.8333, 0.1641], ["Ga", 0.5, 0.3333, 0.1641], ["Ga", 0.6667, 0.6667, 0.1641], ["Ga", 0.8333, 1.0, 0.1641], ["Ga", 0.6667, 0.1667, 0.1641], ["Ga", 0.8333, 0.5, 0.1641], ["Ga", 0.0, 0.8333, 0.1641], ["Ga", 1.0, 0.3333, 0.1641], ["N", 0.0, 0.5, 0.1775], ["N", 0.1667, 0.8333, 0.1775], ["N", 0.0, 0.0, 0.1775], ["N", 0.1667, 0.3333, 0.1775], ["N", 0.3333, 0.6667, 0.1775], ["N", 0.3333, 0.1667, 0.1775], ["N", 0.5, 0.5, 0.1775], ["N", 0.6667, 0.8333, 0.1775], ["N", 0.5, 0.0, 0.1775], ["N", 0.6667, 0.3333, 0.1775], ["N", 0.8333, 0.6667, 0.1775], ["N", 0.8333, 0.1667, 0.1775], ["Ga", 0.0, 0.5, 0.2187], ["Ga", 0.1667, 0.8333, 0.2187], ["Ga", 0.0, 0.0, 0.2187], ["Ga", 0.1667, 0.3333, 0.2187], ["Ga", 0.3333, 0.6667, 0.2187], ["Ga", 0.3333, 0.1667, 0.2187], ["Ga", 0.5, 0.5, 0.2187], ["Ga", 0.6667, 0.8333, 0.2187], ["Ga", 0.5, 0.0, 0.2187], ["Ga", 0.6667, 0.3333, 0.2187], ["Ga", 0.8333, 0.6667, 0.2187], ["Ga", 0.8333, 0.1667, 0.2187], ["N", 0.1667, 0.6667, 0.2322], ["N", 0.3333, 1.0, 0.2322], ["N", 0.1667, 0.1667, 0.2322], ["N", 0.3333, 0.5, 0.2322], ["N", 0.5, 0.8333, 0.2322], ["N", 0.5, 0.3333, 0.2322], ["N", 0.6667, 0.6667, 0.2322], ["N", 0.8333, 1.0, 0.2322], ["N", 0.6667, 0.1667, 0.2322], ["N", 0.8333, 0.5, 0.2322], ["N", 0.0, 0.8333, 0.2322], ["N", 1.0, 0.3333, 0.2322], ["H", 0.3333, 1.0, 0.2537], ["H", 0.1667, 0.1667, 0.2537], ["H", 0.3333, 0.5, 0.2537], ["H", 0.5, 0.8333, 0.2537], ["H", 0.6667, 0.6667, 0.2537], ["H", 0.6667, 0.1667, 0.2537], ["H", 0.8333, 0.5, 0.2537], ["H", 0.0, 0.8333, 0.2537], ["H", 1.0, 0.3333, 0.2537], ["Sc", 0.3125, 0.5028, 0.933], ["Sc", 0.8728, 0.5981, 0.7467], ["O", 0.832, 0.2326, 0.9109], ["Sc", 0.1915, 0.6651, 0.6499], ["O", 0.4911, 0.1385, 0.6738], ["O", 0.5354, 0.0899, 0.8553], ["O", 0.1561, 0.9855, 0.6781], ["O", 0.995, 0.7005, 0.887], ["Sr", 0.9904, 0.3481, 0.7259], ["Sr", 0.088, 0.603, 0.794], ["O", 0.034, 0.9438, 0.744], ["O", 0.0164, 0.1923, 0.684], ["O", 0.3151, 0.7968, 0.6846], ["O", 0.1506, 0.32, 0.6326], ["O", 0.1488, 0.3188, 0.8333], ["O", 0.5238, 0.6861, 0.7053], ["Sc", 0.5673, 0.6744, 0.8709], ["O", 0.821, 0.6752, 0.6308], ["O", 0.409, 0.4462, 0.7785], ["O", 0.4415, 0.224, 0.7532], ["Sc", 0.6821, 0.1941, 0.9408], ["O", 0.8941, 0.9285, 0.8018], ["O", 0.9122, 0.6843, 0.7855], ["Sr", 0.1267, 0.6752, 0.9271], ["Sc", 0.5181, 0.3576, 0.9389], ["O", 0.1661, 0.1044, 0.7954], ["O", 0.7093, 0.4118, 0.8676], ["O", 0.0802, 0.1477, 0.8951], ["O", 0.5932, 0.7684, 0.7794], ["O", 0.2371, 0.8652, 0.7908], ["Sc", 0.7963, 0.6128, 0.887], ["O", 0.889, 0.6752, 0.706], ["Sc", 0.453, 0.6129, 0.7514], ["O", 0.3153, 0.147, 0.6309], ["Sr", 0.2291, 0.2265, 0.7463], ["Sc", 0.5111, 0.8616, 0.7024], ["O", 0.334, 0.1891, 0.8587], ["O", 0.2239, 0.0105, 0.9146], ["O", 0.4134, 0.4984, 0.8528], ["O", 0.4893, 0.4765, 0.6318], ["O", 0.6394, 0.9572, 0.6684], ["Sc", 0.0019, 0.884, 0.7041], ["O", 0.9676, 0.2031, 0.7696], ["O", 0.7013, 0.8277, 0.9604], ["O", 0.1622, 0.3254, 0.9581], ["O", 0.0518, 0.5869, 0.7419], ["Sr", 0.7709, 0.2484, 0.7896], ["O", 0.8358, 0.1726, 0.9623], ["Sc", 0.7602, 0.491, 0.8289], ["O", 0.68, 0.0335, 0.7239], ["Sr", 0.3903, 0.1169, 0.81], ["O", 0.345, 0.181, 0.9617], ["O", 0.8301, 0.1738, 0.6295], ["O", 0.177, 0.8178, 0.6304], ["Sr", 0.8009, 0.9432, 0.7538], ["Sc", 0.0642, 0.9009, 0.7836], ["O", 0.1394, 0.4605, 0.9093], ["O", 0.4738, 0.6482, 0.9082], ["Sc", 0.6368, 0.0131, 0.8364], ["Sc", 0.3531, 0.0197, 0.9433], ["Sc", 0.3254, 0.4733, 0.8155], ["O", 0.9871, 0.4885, 0.9598], ["O", 0.491, 0.5075, 0.9605], ["Sr", 0.9463, 0.3398, 0.8657], ["Sr", 0.598, 0.2245, 0.717], ["O", 0.2035, 0.8515, 0.9622], ["O", 0.3359, 0.653, 0.63], ["O", 0.621, 0.4591, 0.6859], ["O", 0.1147, 0.5122, 0.6821], ["O", 0.2573, 0.491, 0.7319], ["O", 0.6562, 0.3194, 0.6311], ["O", 0.3497, 0.3408, 0.913], ["O", 0.6558, 0.5909, 0.7448], ["Sc", 0.1498, 0.1509, 0.657], ["O", 0.0116, 0.4979, 0.6304], ["Sc", 0.6299, 0.673, 0.9334], ["Sr", 0.8379, 0.5179, 0.6612], ["O", 0.3958, 0.7783, 0.7417], ["Sc", 0.6444, 0.14, 0.6487], ["Sc", 0.1805, 0.1553, 0.9329], ["O", 0.7493, 0.7715, 0.8972], ["Sc", 0.2188, 0.6433, 0.7181], ["O", 0.66, 0.3344, 0.9632], ["Sc", 0.3161, 0.9857, 0.6551], ["Sc", 0.9918, 0.3253, 0.6537], ["Sc", 0.5688, 0.4028, 0.7685], ["Sc", 0.2595, 0.306, 0.8733], ["O", 0.5585, 0.0159, 0.7986], ["O", 0.7556, 0.3954, 0.7514], ["O", 0.7264, 0.6506, 0.8439], ["Sc", 0.9966, 0.3392, 0.9391], ["O", 0.8379, 0.1412, 0.8295], ["Sr", 0.8416, 0.0043, 0.9248], ["O", 0.5228, 0.1914, 0.9169], ["O", 0.9057, 0.4434, 0.8224], ["Sr", 0.099, 0.949, 0.8747], ["Sr", 0.3499, 0.506, 0.6689], ["Sc", 0.6816, 0.6383, 0.7047], ["Sc", 0.4847, 0.3196, 0.6557], ["O", 0.6775, 0.5253, 0.9209], ["O", 0.6099, 0.3497, 0.8057], ["Sc", 0.0101, 0.1494, 0.8076], ["O", 0.8211, 0.8809, 0.6968], ["O", 0.5259, 0.0216, 0.9603], ["Sc", 0.7118, 0.7727, 0.8131], ["O", 0.0191, 0.0256, 0.9578], ["O", 0.4776, 0.9977, 0.6277], ["O", 0.3094, 0.6411, 0.9588], ["O", 0.32, 0.2867, 0.6791], ["O", 0.3166, 0.6353, 0.7994], ["Sc", 0.4115, 0.832, 0.7833], ["Sr", 0.7658, 0.845, 0.644], ["Sc", 0.5227, 0.2321, 0.8759], ["O", 0.9913, 0.0102, 0.6302], ["O", 0.8092, 0.2609, 0.6817], ["O", 0.608, 0.8214, 0.8419], ["Sc", 0.8064, 0.0706, 0.6909]]}, "definitions": "The barrier for holes is the channel's valence edge less the insulator's, and that for electrons is the insulator's conduction edge less the channel's. By our own rule, the glass's valence edge passes over one filled level for every 20 anions, which in oxides usually puts it 0.2 to 0.7 eV under the highest, and with nitrogen can put it further. Its conduction edge passes over up to as many empty levels that are spread over fewer than ten atoms.", "run_times": ["r²SCAN and HSE06 on the channel's crystal (4 atoms): 11 s on 16 vCPUs (Intel Xeon).", "melt, quench and vibrations of the glass with PET-MAD, 6 runs (101 atoms): 1,914 to 1,982 s each on 4 vCPUs (AMD EPYC).", "r²SCAN relaxation of the glass in the DFT code, 6 runs (101 atoms): 205 to 1,225 s each on 16 vCPUs (Intel Xeon).", "levels of the glass in the DFT code, once with HSE06 and twice with dielectric-dependent PBE0, 6 runs (101 atoms): 352 to 1,289 s each on 16 vCPUs (Intel Xeon).", "melt and quench of the insulator on the channel with PET-MAD, 10 runs (285 atoms): 1,134 to 2,320 s each on 16 vCPUs (AMD EPYC).", "r²SCAN relaxation of the stack in the DFT code, 10 runs (375 atoms): 450 to 1,058 s each on 16 vCPUs (Intel Xeon)."]}